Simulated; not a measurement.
{"formula": "K2Cd3SnP4", "space_group": "Cm", "property": "plasma frequency and Fermi velocity", "method": {"name": "r²SCAN+rVV10", "program": "The DFT code and BoltzTraP2 26.3.1", "known_error": "In our tests on 28 metals, its plasma frequencies missed the measured ones by 13% in the median and were mostly too high, most of all in the magnets Fe and FeSn, at 1.7 and 2.6 times the measured."}, "notes": ["BoltzTraP2 interpolated the bands from 14288 irreducible k-points. The sums over the Fermi surface are at 300 K, without spin–orbit coupling. The plasma frequency is Drude's, unscreened. All electrons are taken to have one mean free path λ, which isn't calculated. Correlations that make electrons heavier are left out."], "caution": "Some of these results are doubtful; see the notes after them.", "values": {"plasma_frequency_eV": 0.49, "rms_fermi_velocity_1e5_m_per_s": 2.66, "resistivity_times_mean_free_path_1e-16_ohm_m2": 616, "lowest_plasma_frequency_eV": 0.12, "highest_plasma_frequency_eV": 0.64, "resistivity_times_mean_free_path_along_best_axis_1e-16_ohm_m2": 374, "resistivity_times_mean_free_path_along_worst_axis_1e-16_ohm_m2": null}, "structure": {"cell": {"a": 17.584, "b": 4.295, "c": 7.464, "beta": 115.13}, "sites": [["K", "2a", 0, 0, 0], ["K", "2a", 0.4972, 0, 0.5094], ["Cd", "2a", 0.1683, 0, 0.8271], ["Cd", "2a", 0.2992, 0, 0.6264], ["Cd", "2a", 0.6688, 0, 0.3557], ["Sn", "2a", 0.8097, 0, 0.1613], ["P", "2a", 0.1265, 0, 0.4632], ["P", "2a", 0.3589, 0, 0.0328], ["P", "2a", 0.6495, 0, 0.9918], ["P", "2a", 0.861, 0, 0.5338]], "relaxed_in": "r²SCAN+rVV10", "starting_structure": "a calculated one, made by putting other elements into a structure from the Materials Project or the Crystallography Open Database and relaxing it with the learned potential PET-OMat"}, "ground_state": {"method": "r²SCAN+rVV10", "program": "dft", "energy_above_hull_meV_per_atom": 0, "magnetic_order": "none"}, "notes_on_the_results": {"notes": ["The plasma frequency is 0.64 eV along b, 0.54 along c and 0.12 normal to the bc plane, with a root mean square of 0.49. On their own k-mesh, these sums have 0.033 states per eV and atom at the Fermi level.", "The resistivity times λ is 374 × 10⁻¹⁶ Ω m² along b, 500 at 2° from c and 5100 at 2° from the normal to the bc plane, with a harmonic mean of 616. A product of over 999 isn't given as a value, since it is only rough, and the k-mesh's noise can make it far too low.", "A plasma frequency under 0.2 eV may be mostly the k-mesh's noise.", "In this method it has few carriers, whose number rests on a slight overlap of the bands, so these figures are only rough.", "The remaining notes are on the crystal's structure and ground state.", "The ground state's bands, in r²SCAN+rVV10, touch or overlap only slightly, and that functional can close a real gap."]}, "run_times": {"this_property": ["r²SCAN+rVV10 single point with band energies, 17 runs (10 atoms, 200 k-points): from 16 s (bands at 320 k-points) to 3.1 min (bands at 2,563 k-points) on 16 vCPUs, summing to 23 min.", "BoltzTraP2, band interpolation and Boltzmann transport, 4 runs (10 atoms, 4 bands): from 2 s (112 irreducible k-points) to 11 s (1,690 irreducible k-points) on 4 vCPUs (Intel Xeon), summing to 18 s.", "BoltzTraP2, band interpolation and Boltzmann transport, 2 runs (10 atoms, 4 bands): 81 s (5,126 irreducible k-points) and 10 min (14,288 irreducible k-points) on 32 vCPUs.", "Together these used 12 vCPU-hours."]}}